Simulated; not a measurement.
{"formula": "Ca8Sb4H2O", "space_group": "I4/mmm", "property": "band gap", "method": {"name": "HSE06, without phonons or spin–orbit coupling, but for the values that name the coupling", "program": "dft", "known_error": "In our tests on 150 semiconductors to which it gave 1 to 4 eV, HSE06 missed the measured gap by 0.3 eV on average, and was up to about 1 eV too narrow in ionic ones."}, "notes": ["The change that spin–orbit coupling makes to the gap is from HSE06 made self-consistent with it.", "In our tests on 16 gaps under 4 eV, HSE06 with the coupling was 0.2 eV narrower than measured on average, and it can be 1 eV narrower in an ionic crystal.", "Coordinates of k are in the reciprocal axes of the conventional cell."], "values": {"band_gap_eV": 1.41, "gap_type": "indirect", "valence_top_at": "zone-boundary point k = (0, 0, 1)", "conduction_bottom_at": "zone-boundary point k = (0.5, 0.5, 0)", "least_direct_gap_eV": 1.52, "least_direct_gap_at": "zone-boundary point k = (0, 0, 1)", "band_gap_with_spin_orbit_eV": 1.28, "least_direct_gap_with_spin_orbit_eV": 1.39}, "structure": {"cell": {"a": 4.64, "c": 33.672}, "sites": [["Ca", "4c", 0, 0.5, 0], ["Ca", "4d", 0, 0.5, 0.25], ["Ca", "4e", 0, 0, 0.0818], ["Ca", "4e", 0, 0, 0.339], ["Sb", "4e", 0, 0, 0.1785], ["Sb", "4e", 0, 0, 0.4325], ["O", "2a", 0, 0, 0], ["H", "4e", 0, 0, 0.2716]], "relaxed_in": "r²SCAN", "starting_structure": "a calculated one, made by putting other elements into a structure from the Materials Project or the Crystallography Open Database and relaxing it with the learned potential PET-OMat"}, "ground_state": {"method": "r²SCAN", "program": "dft", "energy_above_hull_meV_per_atom": 14, "band_gap_eV": 1.14, "band_gap_with_spin_orbit_eV": 1.03, "magnetic_order": "none"}, "run_times": {"this_property": ["HSE06 single point with band energies, 2 runs (15 atoms): 24 s (25 k-points, bands at 2 k-points) and 46 s (49 k-points, bands at 3 k-points) on 16 vCPUs (Intel Xeon).", "HSE06+SOC single point with band energies (15 atoms, 25 k-points, bands at 2 k-points): 89 s on 32 vCPUs (Intel Xeon).", "Together these used 66 vCPU-minutes."]}}